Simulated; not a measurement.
{"formula": "Ba2Pd4As3P", "space_group": "P-4m2", "property": "orbital make-up of the electronic states", "method": {"name": "r²SCAN, with Löwdin's projections of the states", "program": "our DFT code", "known_error": "In our tests on 61 crystals, our DFT code and VASP agreed within 0.05 eV on a centre and 1 point on a share nine times in ten, but another choice of orbitals often changes a share by 10 to 60% of itself, and typically moves a centre by 0.1 eV, or by 0.3 for an early metal's d and 0.7 for a metal's p."}, "notes": ["Our DFT code projects the states on free atoms' orbitals, made orthogonal by Löwdin's method, and our own script averages over energy, so counts and shares are approximate.", "A shell's centre is the mean energy of the middle 80% of its filled states, over all its element's atoms, and its marks are the means around their 10% and 90% points. Its count includes its share of the bonds, so a formally empty shell has one too.", "Energies are from the Fermi level, and states are counted down to −12 eV, or −17 for Ba 5p, As 4s, As 4p and P 3p. A shell may have gaps between its marks, so its centre is a mean and needn't be a level. Weight in a distant band can pull a mark far out, and the centre too.", "Densities of states are of both spins, and are converged to about 5%, except beside narrow peaks and in dips. Those at the Fermi level are averaged over about 0.1 eV, so beside a steep edge they take in its tail.", "The rest of the states lies in shells that aren't named, such as most elements' outer s, or in no orbital, as between the atoms. Most metals' empty p shells aren't projected on, so their neighbours' counts and shares take in part of that weight.", "The empty d shell of Ba is projected on for the shares, and not for the counts.", "The d shell of Ba is wide enough to take in part of the neighbours' states, so its weight at the Fermi level can be too high.", "These states are calculated without spin–orbit coupling, which would split Ba 5p."], "structure": {"cell": {"a": 4.523, "c": 10.165}, "sites": [["Ba", "2g", 0, 0.5, 0.2545], ["Pd", "1a", 0, 0, 0], ["Pd", "1b", 0.5, 0.5, 0], ["Pd", "2g", 0, 0.5, 0.6064], ["As", "1c", 0.5, 0.5, 0.5], ["As", "2g", 0, 0.5, 0.874], ["P", "1d", 0, 0, 0.5]], "relaxed_in": "r²SCAN", "starting_structure": "a calculated one from the Alexandria database"}, "values": {"filled_shells": {"Ba 5p": {"electrons_per_atom": 6.0, "centre_eV": -13.13, "lower_mark_eV": -13.6, "upper_mark_eV": -11.3}, "Pd 4d": {"electrons_per_atom": 9.3, "centre_eV": -3.25, "lower_mark_eV": -4.9, "upper_mark_eV": -1.5}, "As 4s": {"electrons_per_atom": 1.7, "centre_eV": -11.06, "lower_mark_eV": -12.6, "upper_mark_eV": -5.6}, "As 4p": {"electrons_per_atom": 3.9, "centre_eV": -3.24, "lower_mark_eV": -5.4, "upper_mark_eV": -0.5}, "P 3p": {"electrons_per_atom": 3.8, "centre_eV": -3.37, "lower_mark_eV": -6.1, "upper_mark_eV": -0.7}}, "states_at_the_fermi_level_per_eV_per_atom": 0.56, "mean_states_per_eV_per_atom_in_ranges_from_the_fermi_level": {"−1.5 to 0 eV": 0.58, "−0.3 to 0 eV": 0.58, "0 to 0.3 eV": 0.52, "0 to 1.5 eV": 0.37}, "shares_at_the_fermi_level_percent": {"As 4p": 37, "Pd 4d": 32, "Ba 5d": 15, "P 3p": 7, "As 4s": 2, "the rest": 7}, "states_at_the_fermi_level_per_eV_per_atom_of_its_element": {"Ba 5d": 0.42, "Pd 4d": 0.44, "As 4s": 0.037, "As 4p": 0.69, "P 3p": 0.41}}, "ground_state": {"method": "r²SCAN", "program": "our DFT code", "energy_above_hull_meV_per_atom": 34, "magnetic_order": "none"}, "notes_on_the_results": {"notes": ["Within 1.5 eV of the Fermi level the density of states, per eV and atom and averaged over about 0.1 eV, is highest (0.77) at −0.90 eV. Within 1.5 eV of the Fermi level it is lowest (0.22) at the upper end of that range."]}, "run_times": {"this_property": ["Our DFT code, r²SCAN single point with density of states, 2 runs (10 atoms, 256 k-points, 1,575-point k-mesh for the density of states): 29 to 30 s each on 16 vCPUs (AMD EPYC).", "Of these, the runs added for the analysis of the shells (methods run: r²SCAN) used 8.0 vCPU-minutes.", "Of these, the runs added for the analysis of the Fermi level (methods run: r²SCAN) used 7.7 vCPU-minutes.", "A calculation may also rest on runs that weren't added for it."]}}